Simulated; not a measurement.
{"formula": "YZrBi", "space_group": "I4/mmm", "property": "altermagnetism and spin splitting", "method": {"name": "r²SCAN+rVV10", "program": "dft", "known_error": "Its classing of a given order agreed with a second analysis for all 137 antiferromagnets in our tests, so it is as sure as the calculated order and structure."}, "notes": ["In the calculated order, spins are opposed in half of the Zr–Zr pairs at 4.32 Å and in all at 6.11 Å. The real crystal's pattern can be another.", "The values leave out spin–orbit coupling."], "caution": "The crystal's structure or ground state is in some doubt; see the notes after the results.", "values": {"is_altermagnet": false, "largest_spin_moment_within_a_sphere_μB": 0.34}, "structure": {"cell": {"a": 4.318, "c": 16.908}, "sites": [["Y", "4e", 0, 0, 0.176], ["Zr", "4c", 0, 0.5, 0], ["Bi", "4e", 0, 0, 0.3657]], "relaxed_in": "r²SCAN+rVV10", "starting_structure": "a calculated one, made by putting other elements into a structure from the Materials Project or the Crystallography Open Database and relaxing it with the learned potential PET-OMat"}, "ground_state": {"method": "r²SCAN+rVV10", "program": "dft", "energy_above_hull_meV_per_atom": 53, "magnetic_order": "antiferromagnetic"}, "notes_on_the_results": {"notes": ["It isn't an altermagnet, since a translation takes one spin's atoms to the other's, which makes the two spins' bands the same at every k-point. None of the orders that were searched is one.", "The remaining notes are on the crystal's structure and ground state.", "DFT often gives a metal weak moments that the real one lacks, so this one's may not be real.", "In its magnetic order, a distortion strains the crystal by up to 0.2%, which is averaged out in the structure that is given."]}}